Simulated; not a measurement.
{"material": "P4/mmm PdHg(110) on P6₃/mmc Ru(10-10)", "family": "joints between two conductors", "design": {"substrate": "Ru", "film": "PdHg", "fit": 1}, "method": "One abrupt interface between two stoichiometric slabs in vacuum, at 0 K, with the film strained to the substrate. Each crystal was relaxed beforehand in r²SCAN+rVV10 in VASP. The learned potential PET-MAD ranked its faces and endings, and with D3 chose the arrangement, and but for a ferromagnet set the film's thinning and inner displacements and each slab's far face, which DFT holds as they are. r²SCAN+rVV10 in our DFT code (PAW, 480 eV, dipole correction) relaxed up to 6 Å on each side of the interface, and the same atoms of each slab alone, for up to three pairs of endings. The values are those of the pair with the highest work of separation less what its two cuts cost in the potential.", "check_against_measurements": {"summary": "The works were compared with published values for 30 pairs. The 6 pairs of solid elements, whose values rest on estimated surface energies, were 0.27 J/m² off (root mean square), but the 24 of a metal on a carbide, nitride or boride, mostly measured as liquid drops and then raised by 28% (the median by which the solid metals' calculated surface energies exceed their liquids' measured surface tensions), were 1.3 J/m² too high on average, and their differences hardly beat predicting none (1.15 against 1.26 J/m²). The work functions of 41 faces, nearly all of elements, were 0.31 eV off, and 0.11 eV too low on average. Works between other compounds, and the distance, are unchecked. About a fifth of the library was added after this comparison: most of its magnets, ordered alloys and semimetals, every crystal of over 24 atoms, and those with Pr, Nd or a noble gas.", "properties": {"work of separation": {"bar": "missed, with an error in a change of 1.18 J/m², against a bar of 0.45 and 1.44 for predicting no change", "least_change_taken_as_resolved": "1.45 J/m²"}, "contact potential": {"bar": "missed, with an error in a change of 0.41 eV, against a bar of 0.30 and 0.82 for predicting no change", "least_change_taken_as_resolved": "0.45 eV"}}}, "warnings": ["Nothing tests whether the two crystals would react, or whether this interface could be grown. Other faces, endings or oxygen contents can give very different values."], "substrate": {"formula": "Ru", "space_group": "P6_3/mmc", "lattice_lengths_A": [2.699, 2.699, 4.267], "face": "(10-10)", "cells_in_the_ending": 1, "outer_planes_before_relaxing": "Ru, Ru at 0.8 Å, Ru at 2.3 Å", "bare_work_function_eV": 4.87}, "film": {"formula": "PdHg", "space_group": "P4/mmm", "lattice_lengths_A": [3.03, 3.03, 3.791], "face": "(110)", "cells_in_the_ending": 1, "outer_planes_before_relaxing": "PdHg, PdHg at 2.1 Å", "bare_work_function_eV": 4.48}, "fit": "5 cells of PdHg(110) on 7 of Ru(10-10), with [1-10] along [0001], in 80.6 Å² and 130 atoms; the film is strained by −0.3% and −0.4% in the plane and +0.6% along its normal", "values": {"work_of_separation_J_per_m2": 3.0, "shortest_distance_across_A": 2.5, "contact_potential_eV": -0.38}, "standard_errors": {}, "definitions": {"work_of_separation_J_per_m2": "The energy to part the interface into two relaxed slabs, with the film still strained.", "shortest_distance_across_A": "The shortest distance between an atom of the substrate and one of the film.", "contact_potential_eV": "The film's work function less the substrate's, on the bare faces that join."}, "search": ["the learned potential PET-MAD, with D3's dispersion, relaxed 32 placings, and has a work of separation of 3.04 J/m² for this one", "Ru ends, before relaxing and in one cell of its face, in Ru, Ru at 0.8 Å, Ru at 2.3 Å", "PdHg ends, before relaxing and in one cell of its face, in PdHg, PdHg at 2.1 Å"], "other_endings": [], "bonding": "shortest distance across 2.50 Å (Pd–Ru, the film's atom first); contacts within 1.17 times their covalent radii and 0.7 Å of both atoms' shortest: Pd–Ru 9.9 per nm² at 2.50–2.96 Å, Hg–Ru 22.3 per nm² at 2.76–3.25 Å", "structure": {"cell_A": [[0.0, 4.267, 0.0], [-18.894, 0.0, 0.0], [0.0, 0.0, 38.4]], "symbols": "Ru Ru Ru Ru Ru Ru Ru Ru Ru Ru Ru Ru Ru Ru Ru Ru Ru Ru Ru Ru Ru Ru Ru Ru Ru Ru Ru Ru Ru Ru Ru Ru Ru Ru Ru Ru Ru Ru Ru Ru Ru Ru Ru Ru Ru Ru Ru Ru Ru Ru Ru Ru Ru Ru Ru Ru Ru Ru Ru Ru Ru Ru Ru Ru Ru Ru Ru Ru Ru Ru Pd Hg Pd Hg Pd Hg Pd Hg Pd Hg Pd Hg Pd Hg Pd Hg Pd Hg Pd Hg Pd Hg Pd Hg Pd Hg Pd Hg Pd Hg Pd Hg Pd Hg Pd Hg Pd Hg Pd Hg Pd Hg Pd Hg Pd Hg Pd Hg Pd Hg Pd Hg Pd Hg Pd Hg Pd Hg Pd Hg", "substrate_atoms": 70, "positions_from_the_learned_potential_A": [[-13.49, 3.2, 7.68], [-14.84, 1.06, 8.34], [-14.85, 3.2, 9.86], [-16.2, 1.06, 10.63], [-13.5, 3.2, 12.22], [-14.85, 1.07, 12.96], [-14.85, 3.2, 14.53], [-16.19, 1.07, 15.31], [-13.5, 3.2, 16.78], [-14.82, 1.07, 17.54], [-10.8, 3.2, 7.68], [-12.14, 1.06, 8.34], [-12.15, 3.2, 9.86], [-13.5, 1.06, 10.63], [-10.8, 3.2, 12.22], [-12.14, 1.07, 12.97], [-12.13, 3.2, 14.55], [-13.49, 1.07, 15.26], [-10.8, 3.2, 16.87], [-12.17, 1.06, 17.57], [-8.1, 3.2, 7.68], [-9.45, 1.06, 8.34], [-9.45, 3.2, 9.86], [-10.8, 1.06, 10.63], [-8.1, 3.2, 12.22], [-9.45, 1.07, 12.99], [-9.44, 3.2, 14.59], [-10.79, 1.07, 15.34], [-8.08, 3.2, 16.87], [-9.45, 1.06, 17.64], [-5.4, 3.2, 7.68], [-6.75, 1.06, 8.34], [-6.75, 3.2, 9.86], [-8.1, 1.06, 10.63], [-5.4, 3.2, 12.22], [-6.76, 1.07, 12.97], [-6.76, 3.2, 14.55], [-8.09, 1.07, 15.34], [-5.39, 3.2, 16.78], [-6.72, 1.06, 17.57], [-2.7, 3.2, 7.68], [-4.05, 1.06, 8.34], [-4.05, 3.2, 9.86], [-5.4, 1.06, 10.63], [-2.7, 3.2, 12.22], [-4.04, 1.07, 12.96], [-4.04, 3.2, 14.53], [-5.4, 1.06, 15.26], [-2.71, 3.2, 16.83], [-4.07, 1.07, 17.54], [-18.89, 3.2, 7.68], [-1.35, 1.06, 8.34], [-1.35, 3.2, 9.86], [-2.7, 1.06, 10.63], [-0.0, 3.2, 12.22], [-1.34, 1.07, 12.99], [-1.34, 3.2, 14.58], [-2.7, 1.07, 15.31], [-18.89, 3.2, 16.9], [-1.37, 1.06, 17.63], [-16.19, 3.2, 7.68], [-17.54, 1.06, 8.34], [-17.55, 3.2, 9.86], [-0.0, 1.06, 10.63], [-16.2, 3.2, 12.22], [-17.55, 1.07, 12.99], [-17.55, 3.2, 14.58], [-18.89, 1.07, 15.37], [-16.17, 3.2, 16.83], [-17.52, 1.06, 17.63], [-3.76, 3.2, 30.36], [-5.65, 1.06, 30.72], [-3.76, 1.06, 28.37], [-5.65, 3.2, 28.35], [-3.75, 3.2, 26.22], [-5.64, 1.06, 26.22], [-3.78, 1.06, 24.08], [-5.65, 3.2, 24.05], [-3.75, 3.19, 21.92], [-5.65, 1.06, 21.89], [-3.64, 1.06, 20.01], [-5.64, 3.2, 19.54], [-7.54, 3.2, 30.36], [-9.43, 1.06, 30.72], [-7.54, 1.06, 28.37], [-9.43, 3.2, 28.35], [-7.53, 3.2, 26.22], [-9.42, 1.06, 26.22], [-7.51, 1.06, 24.09], [-9.43, 3.2, 24.09], [-7.54, 3.2, 21.9], [-9.43, 1.06, 22.03], [-7.65, 1.07, 19.96], [-9.43, 3.2, 19.54], [-11.32, 3.2, 30.36], [-13.21, 1.06, 30.72], [-11.32, 1.06, 28.37], [-13.2, 3.2, 28.35], [-11.31, 3.2, 26.22], [-13.2, 1.06, 26.22], [-11.34, 1.06, 24.09], [-13.21, 3.2, 24.05], [-11.32, 3.19, 21.9], [-13.2, 1.06, 21.89], [-11.21, 1.06, 19.96], [-13.21, 3.19, 19.54], [-15.1, 3.2, 30.36], [-16.98, 1.06, 30.72], [-15.09, 1.06, 28.37], [-16.98, 3.2, 28.35], [-15.09, 3.2, 26.22], [-16.98, 1.06, 26.22], [-15.07, 1.06, 24.08], [-16.97, 3.2, 24.09], [-15.11, 3.19, 21.92], [-17.02, 1.06, 22.02], [-15.22, 1.06, 20.01], [-17.03, 3.2, 19.53], [-18.87, 3.2, 30.36], [-1.87, 1.06, 30.72], [-18.87, 1.06, 28.37], [-1.87, 3.2, 28.35], [-18.87, 3.2, 26.22], [-1.87, 1.06, 26.22], [-18.87, 1.06, 24.13], [-1.88, 3.2, 24.09], [-18.88, 3.19, 21.92], [-1.83, 1.06, 22.02], [-18.88, 1.06, 19.97], [-1.83, 3.2, 19.53]], "relaxed_positions_A": [[-13.49, 3.2, 7.68], [-14.84, 1.06, 8.34], [-14.85, 3.2, 9.86], [-16.2, 1.06, 10.63], [-13.5, 3.2, 12.22], [-14.85, 1.07, 12.96], [-14.85, 3.2, 14.54], [-16.19, 1.07, 15.29], [-13.5, 3.2, 16.79], [-14.83, 1.07, 17.55], [-10.8, 3.2, 7.68], [-12.14, 1.06, 8.34], [-12.15, 3.2, 9.86], [-13.5, 1.06, 10.63], [-10.8, 3.2, 12.22], [-12.14, 1.07, 12.97], [-12.13, 3.2, 14.56], [-13.5, 1.07, 15.26], [-10.8, 3.2, 16.86], [-12.17, 1.07, 17.58], [-8.1, 3.2, 7.68], [-9.45, 1.06, 8.34], [-9.45, 3.2, 9.86], [-10.8, 1.06, 10.63], [-8.1, 3.2, 12.22], [-9.45, 1.07, 12.98], [-9.45, 3.2, 14.59], [-10.8, 1.07, 15.32], [-8.1, 3.2, 16.86], [-9.45, 1.07, 17.62], [-5.4, 3.2, 7.68], [-6.75, 1.06, 8.34], [-6.75, 3.2, 9.86], [-8.1, 1.06, 10.63], [-5.4, 3.2, 12.22], [-6.75, 1.07, 12.97], [-6.76, 3.2, 14.56], [-8.09, 1.07, 15.32], [-5.4, 3.2, 16.79], [-6.72, 1.07, 17.58], [-2.7, 3.2, 7.68], [-4.05, 1.06, 8.34], [-4.05, 3.2, 9.86], [-5.4, 1.06, 10.63], [-2.7, 3.2, 12.22], [-4.05, 1.07, 12.96], [-4.04, 3.2, 14.54], [-5.4, 1.07, 15.26], [-2.71, 3.2, 16.82], [-4.07, 1.07, 17.55], [-18.89, 3.2, 7.68], [-1.35, 1.06, 8.34], [-1.35, 3.2, 9.86], [-2.7, 1.06, 10.63], [-0.0, 3.2, 12.22], [-1.35, 1.07, 12.98], [-1.34, 3.2, 14.58], [-2.71, 1.07, 15.29], [-18.89, 3.2, 16.88], [-1.38, 1.07, 17.61], [-16.19, 3.2, 7.68], [-17.54, 1.06, 8.34], [-17.55, 3.2, 9.86], [-0.0, 1.06, 10.63], [-16.2, 3.2, 12.22], [-17.55, 1.07, 12.98], [-17.56, 3.2, 14.58], [-18.89, 1.07, 15.34], [-16.19, 3.2, 16.82], [-17.52, 1.07, 17.61], [-3.76, 3.2, 30.36], [-5.65, 1.06, 30.73], [-3.76, 1.06, 28.37], [-5.65, 3.19, 28.35], [-3.76, 3.2, 26.22], [-5.65, 1.06, 26.23], [-3.78, 1.06, 24.08], [-5.65, 3.2, 24.06], [-3.75, 3.2, 21.95], [-5.67, 1.06, 21.9], [-3.67, 1.06, 20.02], [-5.65, 3.2, 19.54], [-7.54, 3.2, 30.36], [-9.43, 1.06, 30.73], [-7.54, 1.06, 28.37], [-9.43, 3.19, 28.35], [-7.54, 3.2, 26.22], [-9.43, 1.06, 26.23], [-7.52, 1.06, 24.09], [-9.43, 3.2, 24.09], [-7.55, 3.2, 21.94], [-9.43, 1.06, 22.02], [-7.65, 1.06, 19.97], [-9.43, 3.2, 19.51], [-11.32, 3.2, 30.36], [-13.21, 1.06, 30.73], [-11.32, 1.06, 28.37], [-13.21, 3.19, 28.35], [-11.32, 3.2, 26.22], [-13.21, 1.06, 26.23], [-11.34, 1.06, 24.1], [-13.21, 3.2, 24.06], [-11.31, 3.2, 21.94], [-13.19, 1.06, 21.91], [-11.22, 1.06, 19.97], [-13.2, 3.2, 19.54], [-15.1, 3.2, 30.36], [-16.99, 1.06, 30.73], [-15.1, 1.06, 28.37], [-16.99, 3.19, 28.35], [-15.1, 3.2, 26.22], [-16.99, 1.06, 26.23], [-15.08, 1.06, 24.08], [-16.98, 3.2, 24.08], [-15.11, 3.2, 21.95], [-17.03, 1.06, 21.99], [-15.18, 1.06, 20.03], [-17.01, 3.2, 19.53], [-18.88, 3.2, 30.36], [-1.87, 1.06, 30.73], [-18.88, 1.06, 28.37], [-1.87, 3.19, 28.35], [-18.88, 3.2, 26.22], [-1.87, 1.06, 26.23], [-18.88, 1.06, 24.12], [-1.88, 3.2, 24.08], [-18.88, 3.2, 21.95], [-1.83, 1.06, 22.0], [-18.88, 1.06, 19.95], [-1.85, 3.2, 19.52]], "largest_force_eV_per_A": 0.013}, "run_times": ["structure search with the learned potential PET-MAD and D3 (130 atoms): 160 s on 16 vCPUs (AMD EPYC).", "r²SCAN+rVV10 relaxation of a slab in our DFT code, 3 runs (60 to 130 atoms): 81 to 572 s each on 16 vCPUs (AMD EPYC, Intel Xeon).", "r²SCAN+rVV10 single point of a slab in our DFT code, 3 runs (60 to 130 atoms): 49 to 424 s each on 16 vCPUs (AMD EPYC, Intel Xeon)."]}